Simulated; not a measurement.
{"film": "amorphous In–Zn oxide (In:Zn = 1:3)", "defect": "one F in place of an O", "series": "F atoms in place of O in amorphous In–Zn oxide (In:Zn = 1:3), from site to site", "method": "Plane-wave PAW DFT in our DFT code, at the one k-point (¼, ¼, ¼) and at the film's own fixed lattice. r²SCAN found the structures, with the middle of a smooth cutoff at 330 eV in the searches and then at 540 eV. HSE06, DD-PBE0 and HISS are single points at those structures, at 510 eV. DD-PBE0 has 1/ε∞ = 0.252 of exact exchange, by the film's calculated ε∞, and HISS is a double range-separated hybrid. An even number of electrons was relaxed without spin, and then tested for a lower magnetic state in r²SCAN, but not in the hybrids. \"HSE06, relaxed\" is no single point, but has each structure converged again in HSE06. At each charge DFT relaxed starting structures about the site. Where a first round of those gave a form of the wanted sort, with an even number of electrons, a learned potential proposed more. The lowest form of that sort was taken, which needn't be the lowest in the cell. Where hops were searched, it then settled, step by step, into any lower minimum that it reaches with its charge kept, either over less than 0.2 eV or, if that minimum is no hop away, by a way no higher than its lowest hop. The film wasn't annealed about it. At +1 it's the ion F⁻ at the chosen O's site, or within 2.5 Å of it. At −1, r²SCAN searched for a form that traps two further electrons on metals, of which one lies within 4.2 Å of that site or of the ion. Where there is none, or the level (+1/−1) lies over the conduction edge, it's a shallow donor as far as this search shows, and any such trap is at most metastable. Its starts had the ion at or beside its site, so that form and level are for an ion that has had no time to diffuse away. Parting into a neutral vacancy and a distant ion is often lower, and is estimated apart, where both were calculated. That adds the vacancy's formation energy to that of the added ion that is its cell's lowest in r²SCAN, with no interaction or barrier. Charge 0 wasn't searched, since all three traps of one electron that we tested gave it to the band in a larger cell. A formation energy has the Fermi level at the same method's conduction edge, counts F from ½F₂ and O from ½O₂ at rest, and has Kumagai and Oba's correction for a charge's images. A level (q/q′) is the Fermi level at which those charges' lowest forms tie. Unless they say otherwise, levels are counted from the same method's conduction edge in the perfect cell, with its atoms at rest, so a positive one is in the band. The valence edge is that cell's highest filled level, and a level under it means that the holes would rather be in the band. Two charges' forms may lie at different places, and what is calculated from both then includes the energy of that move. The edges are from a 2×2×2 mesh through Γ. Electrons that spread over more than a quarter of the atoms are the band's, and give no value. Atoms' charges and spins, lengths and harmonic wavenumbers are r²SCAN's, the last with all but the defect's own atoms held. A free energy adds the ideal gases, those atoms' modes and an O₂'s spin states, less the chosen O's three modes for each O of the film that those atoms include or replace, and no other change in the film's vibrations or edges. To see whether the glass itself had relaxed, each of r²SCAN's forms was undone and relaxed, which can miss a gain. A form one hop away wasn't, and may include one. It's the end of a hop that was recorded, and others may end lower. In, Ga and Zn count as bonded to O, F or N within 2.65, 2.35 and 2.5 Å, and to Cl within 0.35 more. Two anions are bonded within 2.1 Å, or 2.3 with Cl. A metal's count of O leaves out an added O₂. Its bond to O is broken or made if it passes that length by 0.15 Å on both sides. Coordinates are in Å from the middle of the defect's anions, or from the O that has most of a lone hole, as are a form's distances to the chosen site and to other forms. The film's change leaves out any atom that is added or taken out, with its bonds.", "film's_making": "The film is modelled by 7 cubic, periodic and stoichiometric cells of 153 atoms, with no surface and no hydrogen of their own. A learned potential cooled each from a melt, at 30 K/ps from 1,900 to 700 K, at no pressure. Most compositions were cooled more slowly, but those like this one then tend to crystallise. 3 more of this film's cells were dropped for beginning to crystallise. r²SCAN relaxed the cells to zero pressure, though a cube keeps a shear stress of about 1 GPa, and aged them: it put a vacancy (neutral, and +2) or a proton at each O, or a hydride beside each metal atom, relaxed, undid that and relaxed again, and kept any form that was over 0.04 eV lower with no O–O or metal–metal bond. A wider search can still find lower ones. A sputtered or ALD film isn't made so, and its structure may differ.", "known_errors": "At 30 sites of ten such defects in three compositions, r²SCAN's search was repeated with up to twice the starts and other random shakes. Of their 55 forms, 51 kept their energy within 0.05 eV. The other four differed by 0.3 to 0.5 eV (20 to 35% of r²SCAN's mean gap), two each way, so a search can miss a lower form. The two that fell were among the five traps beside F or Cl, so the level (+1/−1) may well be too high, there by 0.15 eV. In cells four times as large, relaxed again in r²SCAN at the lower cutoff and with no new search, 55 formation energies moved by 0.13 eV, and 39 levels by 0.12 (root mean squares; both about 9% of that gap). Those of charged added O, of two holes and of two trapped electrons moved by up to 0.5. At the same structures, 16 r²SCAN levels differed in VASP by 0.04 eV, and 47 formation energies by 0.08 (root mean squares; 3 and 6% of that gap). From each method's conduction edge, 27 two-electron levels of added O, and of N, F or Cl in an O's place, lay on average 0.60 eV higher in r²SCAN than in the RPA with G₀W₀'s edge, and 0.42 higher in HSE06 (20 and 14% of G₀W₀'s gap). DD-PBE0's and HISS's differed from the RPA's by 2 and 4% of it (root mean squares).", "lab_check": "No energy or level of this defect in an amorphous film was compared with a measurement, so those and their trends with composition are unchecked. In crystals, the enthalpies of making ZnF₂ and GaF₃ from their metals' oxides and F₂, with O₂ given off, were compared with measured ones, at 298 K and with r²SCAN's harmonic modes. HSE06's were 2.5% off (0.05 eV for each F; a root mean square), within our bar of 0.2 eV, r²SCAN's and DD-PBE0's 3%, and HISS's 6%. In crystalline In₂O₃ and ZnO, r²SCAN's search found no form that traps further electrons. That agrees with measured films of In₂O₃ and (Mg,Zn)O, in which F is a shallow donor, though most of their F gives no carrier. HSE06's gap of amorphous InGaZnO₄ is 21% under measured ones, and DD-PBE0's and HISS's are 8 to 9% over.", "cell": {"atoms": "In18 Zn54 O81", "side_Å": 12.46, "film's_density_g/cm³": 6.03}, "site": "cell 6, site 104 (Zn4), an O that was chosen at random, apart from its cell's others", "that_O_in_the_perfect_film": {"its_metals_(and_how_many_O_each_has)": "Zn at 1.92 Å (3 O), Zn at 1.96 Å (4 O), Zn at 1.99 Å (4 O), Zn at 2.02 Å (4 O)", "Bader_charge_e": -1.28, "electron's_potential_energy_over_the_mean_at_O_eV": 0.11, "atoms_within_3.5_Å_of_it_xyz": "O 0.00 0.00 0.00; Zn 0.09 1.62 1.02; Zn -1.59 -0.39 -1.08; Zn -0.36 -1.34 1.42; Zn 1.81 0.46 -0.78; O 0.11 -2.98 0.38; O -0.41 3.00 -0.16; O 2.09 -1.08 -1.90; O -3.01 0.38 0.05; O 2.88 0.83 0.81; O -1.93 1.38 -2.06; O -1.83 -0.55 2.53; Zn 1.62 -2.61 -0.91; O 1.25 -1.56 2.53; O 1.60 1.79 -2.16; O 0.22 1.45 2.89; O -1.83 -2.24 -1.65; Zn -0.23 2.16 -2.64; In -2.44 2.47 -0.29"}, "cell's_gap_eV": {"r²SCAN": 0.94, "HSE06": 2.08, "DD-PBE0": 2.78, "HISS": 2.96, "HSE06, relaxed": 2.11}, "calculated_static_permittivity_in_the_correction": 13.3, "charges": [{"charge": "+1", "starting_structures": "26", "it_is": "a fluoride ion", "its_anions": [{"atom": "F", "its_metals_(and_how_many_O_each_has)": "Zn at 2.02 Å (3 O), Zn at 2.08 Å (3 O), Zn at 2.08 Å (3 O)", "Bader_charge_e": -0.79}], "from_the_chosen_site_Å": 0.1, "film's_change": {"furthest_move": "Zn by 2.40 Å", "move_over_0.5_Å": "2 Zn and 1 O", "bonds_broken": "3 Zn–O", "bonds_made": "4 Zn–O"}, "atoms_within_3.5_Å_xyz": "F 0.00 0.00 0.00; Zn -1.61 -0.41 -1.15; Zn 1.85 0.62 -0.71; Zn -0.33 -1.38 1.52; O 2.07 -0.94 -1.87; O -2.92 0.41 0.03; O 0.16 -2.92 0.36; O -1.72 1.39 -2.02; O -1.77 -0.54 2.54; Zn 1.65 -2.52 -0.94; O 2.97 0.80 0.82; O 1.55 1.89 -2.08; O 1.34 -1.56 2.51; O -1.74 -2.25 -1.67; In -2.22 2.48 -0.24; O 0.37 1.50 3.09; O -0.44 3.46 -0.02", "its_own_atoms'_wavenumbers_cm⁻¹": [346, 297, 180], "formation_energy_eV": {"r²SCAN": -1.72, "HSE06": -1.63, "DD-PBE0": -1.32, "HISS": -1.41, "HSE06, relaxed": -1.6}, "of_which_the_images'_correction_in_r²SCAN_eV": 0.09, "to_add_for_a_free_energy_eV": {"against": "1 bar of F₂ and 0.2 bar of O₂", "100 °C": -0.07}}, {"charge": "−1", "starting_structures": "43, of which 32 shared their charge with a band, or had no bond to hold it and 1 trapped their charge on other atoms", "it_is": "a fluoride ion, with two electrons trapped near it", "its_anions": [{"atom": "F", "its_metals_(and_how_many_O_each_has)": "Zn at 1.99 Å (3 O), Zn at 2.07 Å (3 O), Zn at 2.35 Å (3 O)", "Bader_charge_e": -0.8}], "trapped_electrons": {"of_the_highest_filled_level": "In with 3 O has 19% (and gains 0.78 e), Zn with 3 O has 11% (and gains 0.26 e), Zn with 4 O has 6% (and gains 0.16 e)", "closest_of_those_metals": "In–Zn at 2.76 Å, against 3.37 in the perfect film"}, "from_the_chosen_site_Å": 0.22, "film's_change": {"furthest_move": "O by 2.81 Å", "move_over_0.5_Å": "5 O, 5 Zn and 1 In", "bonds_broken": "3 In–O and 5 Zn–O", "bonds_made": "1 In–O and 7 Zn–O"}, "atoms_within_3.5_Å_xyz": "F 0.00 0.00 0.00; Zn -1.58 -0.30 -1.17; Zn 1.76 0.78 -0.76; Zn -0.36 -1.66 1.62; O 2.01 -0.79 -1.94; O 0.25 -2.94 0.35; Zn 1.62 -2.35 -0.94; O -2.96 0.55 -0.08; O -1.65 1.50 -2.06; O -1.71 -0.41 2.50; O 2.85 1.23 0.71; O -1.73 -2.14 -1.71; O 1.55 2.03 -2.21; In -2.21 2.60 -0.32", "its_own_atoms'_wavenumbers_cm⁻¹": [356, 235, 164], "trapped_electrons'_Kohn–Sham_level_from_the_conduction_edge_eV": {"r²SCAN": -0.26, "HSE06": -0.94, "DD-PBE0": -1.61, "HISS": -1.46, "HSE06, relaxed": -1.0}, "formation_energy_eV": {"r²SCAN": 1.32, "HSE06": 1.09, "DD-PBE0": 0.79, "HISS": 0.98, "HSE06, relaxed": 1.07}, "of_which_the_images'_correction_in_r²SCAN_eV": 0.03, "to_add_for_a_free_energy_eV": {"against": "1 bar of F₂ and 0.2 bar of O₂"}}], "between_the_charges'_forms_in_r²SCAN_Å": {"+1 and −1": 0.2}, "levels_from_the_conduction_edge_eV": {"(+1/−1)": {"r²SCAN": 1.52, "HSE06": 1.36, "DD-PBE0": 1.06, "HISS": 1.2, "HSE06, relaxed": 1.33}}, "stablest_of_these_charges_at_the_conduction_edge,_before_any_hop": {"r²SCAN": "+1", "HSE06": "+1", "DD-PBE0": "+1", "HISS": "+1", "HSE06, relaxed": "+1"}, "those_methods_agree_on_it": true, "formation_energy_of_this_site's_bare_vacancy,_before_any_settling_elsewhere,_by_charge_eV": {"+2": {"r²SCAN": 2.14, "HSE06": 2.48, "DD-PBE0": 3.13, "HISS": 3.91, "HSE06, relaxed": 2.51}, "0": {"r²SCAN": 3.24, "HSE06": 3.21, "DD-PBE0": 3.24, "HISS": 3.95, "HSE06, relaxed": 3.21}}, "energy_of_filling_it_from_½F₂,_with_electrons_at_the_conduction_edge_eV": {"from charge 0 to +1": {"r²SCAN": -4.95, "HSE06": -4.84, "DD-PBE0": -4.56, "HISS": -5.36, "HSE06, relaxed": -4.81}, "from charge +2 to +1": {"r²SCAN": -3.85, "HSE06": -4.12, "DD-PBE0": -4.45, "HISS": -5.32, "HSE06, relaxed": -4.11}}, "if_it_parts_into_that_vacancy_and_a_distant_ion": {"added_ions_compared_in_this_cell": 2, "formation_energy_of_the_lowest_at_−1_eV": {"r²SCAN": -3.08, "HSE06": -3.01, "DD-PBE0": -3.34, "HISS": -3.58, "HSE06, relaxed": -3.03}, "its_sum_with_the_neutral_vacancy's_eV": {"r²SCAN": 0.16, "HSE06": 0.2, "DD-PBE0": -0.1, "HISS": 0.37, "HSE06, relaxed": 0.18}, "that_sum_over_the_searched_form_at_−1_eV": {"r²SCAN": -1.17, "HSE06": -0.89, "DD-PBE0": -0.89, "HISS": -0.62, "HSE06, relaxed": -0.89}, "level_(+1/−1)_with_that_sum,_from_the_conduction_edge_eV": {"r²SCAN": 0.94, "HSE06": 0.92, "DD-PBE0": 0.61, "HISS": 0.89, "HSE06, relaxed": 0.89}, "note": "The bare vacancy is shallow in r²SCAN, so the band may take its electrons."}, "notes": ["At charge +1, the film doesn't go back once the defect is undone, but in r²SCAN stays 0.07 eV over where it began.", "At charge −1, in r²SCAN, the highest filled level lies over the conduction edge or within 0.3 eV of it, so in a larger cell the band may take its electrons.", "At charge −1, the film doesn't go back once the defect is undone, but in r²SCAN stays 0.33 eV over where it began.", "In r²SCAN, HSE06, DD-PBE0, HISS and relaxed HSE06 it's a shallow donor here, unless the ion can leave its site behind, and this form at −1 is at most metastable."], "note_on_the_runs": "A run of rough relaxations has up to four, with the time of all and the steps of the longest.", "run_times": ["rough r²SCAN relaxations of a search, in our DFT code, 35 runs (153 atoms): 85 to 1,491 s each on 4 vCPUs (AMD EPYC, Intel Xeon).", "relaxations with a learned potential, and not DFT (153 atoms): 7 s on one shared H100.", "r²SCAN relaxation and single point, in our DFT code, 5 runs (153 atoms): 131 to 498 s each on 8 vCPUs (AMD EPYC, Intel Xeon).", "single points in HSE06, DD-PBE0, HISS, with the search for lower states, in our DFT code, 2 runs (153 atoms): 35 to 49 s each on one H100.", "HSE06 relaxation and single point, in our DFT code, 2 runs (153 atoms): 22 to 25 s each on one H100.", "r²SCAN force constants by finite differences, in our DFT code, 3 runs (153 atoms): 144 to 285 s each on 8 vCPUs (AMD EPYC, Intel Xeon).", "the molecule F₂ in each method, with its modes, in our DFT code (2 atoms): 129 s on 8 vCPUs (AMD EPYC).", "the molecule O₂ in each method, in our DFT code (2 atoms): 72 s on one H200.", "rough r²SCAN relaxations of a search, in our DFT code (153 atoms): 47 s on 8 vCPUs (AMD EPYC).", "single points in HSE06, DD-PBE0, HISS, with the search for lower states, in our DFT code (153 atoms): 36 s on one H200.", "HSE06 relaxation and single point, in our DFT code (153 atoms): 17 s on one H200.", "single points in r²SCAN, HSE06, DD-PBE0, HISS, with the search for lower states, in our DFT code (153 atoms): 91 s on one H200.", "single points in HSE06, with the search for lower states, in our DFT code (153 atoms): 29 s on one H200."]}